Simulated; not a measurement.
{"film": "amorphous Ga–Zn oxide (Ga:Zn = 1:2)", "defect": "one added H", "method": "Plane-wave PAW DFT in VASP 6.6.1, with the potentials In_d, Ga_d_GW, Zn, O and H, at 450 eV, in a periodic amorphous cell of about 72 metal atoms, made self-consistent at the one k-point (¼, ¼, ¼). Each run begins with a rough one in PBEsol, which in a charged cell gives a BRMIX warning, as it starts from neutral atoms. Every run is a single point at a structure that r²SCAN relaxed in our DFT code, in a cell that a learned potential had quenched. A defect's structure is a minimum from a search about one site. It needn't be the lowest there, nor its charge the stable one. The cell has one defect for about 100 O, and a uniform background cancels any charge. Its O are matched to the perfect film's by the least movement, which also names any vacant site, and a distance from the defect is from the nearest of that site and its H. r²SCAN and LAK are meta-GGAs, and HSE06 is a screened hybrid. A quadrupole coupling, as NMR sees it, is C_Q = eQV_zz/h, where V_zz is the largest principal value in size of the electric field gradient at the nucleus, with the atoms at rest and no spin. η is that tensor's asymmetry, from 0 to 1, and near 1 the sign of C_Q means little. Q is 2.85783 for ²H, −25.58 for ¹⁷O, 772 for ¹¹⁵In, 107 for ⁷¹Ga and 122 for ⁶⁷Zn, in mb (Pyykkö, Mol. Phys. 116, 1328, 2018), the last good to 8%. The cores are frozen, so their polarisation is left out. The atoms described are any H, any hydroxyl's O, the nearest metal to any H on metal and, where electrons are trapped, the nearby metal or pair of metals whose spheres gain most s electrons in r²SCAN. Beside an H, those must also match the metals that hold the electrons in our DFT code. If that leaves no O or no metal, the most changed one is added, which is that within 4 Å whose 1s level the defect moves most, up or down. In, Ga and Zn count as bonded to O within 2.65, 2.35 and 2.5 Å, and to H within 2.45, 2.2 and 2.25, and H to O within 1.3.", "film's_making": "The film is modelled by 7 cubic, periodic and stoichiometric cells of 156 atoms, with no surface and no hydrogen of their own. A learned potential cooled each from a melt, at 30 K/ps from 1,900 to 700 K, at no pressure. Most compositions were cooled more slowly, but those like this one then tend to crystallise. 1 more of this film's cells was dropped for beginning to crystallise. r²SCAN relaxed the cells to zero pressure, though a cube keeps a shear stress of about 1 GPa, and aged them: it put a vacancy (neutral, and +2) or a proton at each O, or a hydride beside each metal atom, relaxed, undid that and relaxed again, and kept any form that was over 0.04 eV lower with no O–O or metal–metal bond. A wider search can still find lower ones. A sputtered or ALD film isn't made so, and its structure may differ.", "known_errors": "Against PySCF's r²SCAN with all electrons in 11 small molecules, the gradients at In, Ga and Zn were on average 10 to 12% too small with the usual potentials, and 2 to 4% with semicore ones, which free the next s and p shells. With either they were about 4% too small at O, and 3% too large at H. In four cells of amorphous InGaZnO₄, semicore potentials raised In's by 10%, Ga's by 9% and Zn's by 4%. No value here is corrected for that. In five defects' cells with the usual potentials, a cutoff of 600 eV or four k-points moved an element's in r²SCAN by under 1% on average. No larger cell was tried, and no second code has repeated a film.", "lab_check": "Against seven measured couplings of Zn, Ga and O in crystalline oxides and hydroxides, r²SCAN's median miss was 20%, which misses our bar of 15%, LAK's 20% and HSE06's 18%. r²SCAN's were 20 to 26% too small at three Ga, 43% at the one Zn, and up to 17% too large at three O. With semicore potentials, which we tried afterwards, its median miss was 18%. We found none at In or H, or in a film.", "series": "Quadrupole couplings: added H atoms in amorphous Ga–Zn oxide (Ga:Zn = 1:2)", "cell": {"name": "cell 3, site 128", "atoms_with_no_defect": "Ga24 Zn48 O84", "side_Å": 12.61, "film's_density_g/cm³": 5.14}, "charge": "−1", "hydrogen_is": "a hydroxyl", "atoms_within_4_Å_of_the_defect_or_described_below,_by_their_numbers_in_this_cell,_xyz_in_Å": "H 156: 0.00 0.00 0.00; O 117: -0.72 0.63 -0.23; O 148: 1.93 -0.61 -0.08; Zn 67: -0.13 0.82 -2.25; Zn 51: -0.26 2.38 0.82; Ga 3: -2.52 0.23 0.38; O 80: -0.07 -1.10 -2.44; Zn 47: 2.19 0.42 1.57; O 87: 0.91 1.69 2.04; O 143: 1.64 1.52 -2.14; Ga 6: 2.78 0.22 -1.50; Zn 29: 1.97 -2.38 0.82; O 128: -3.04 -1.02 -0.86; Zn 53: -1.81 -1.81 -2.27; O 127: -0.26 3.47 -0.75; Ga 5: 1.40 -2.18 -2.52; O 91: 2.01 -1.27 2.75; O 130: -1.05 -1.64 3.08; O 104: -3.22 1.90 -0.22; Ga 10: -2.55 -0.47 2.76; O 106: 0.27 -3.63 1.21; O 86: -1.70 1.79 -3.04; O 81: 1.72 -3.36 -1.10; Zn 33: 1.56 3.33 -1.48", "about_this_form": ["This form is a minimum in r²SCAN, but not in HSE06. Relaxing it in HSE06 in our DFT code led to another structure, with a move of 0.7 Å. All values here, HSE06's included, are at r²SCAN's structure.", "Its H is bonded as at charge +1, and metals nearby trap the two further electrons. Except in Ga-rich films with no In, such forms nearly always lie over their site's form at +1 in HSE06, even with the Fermi level at the conduction edge.", "The film doesn't go back once this defect is undone, so its changes include a lasting rearrangement."], "nuclei": [{"nucleus": "²H of atom 156", "is": "a hydroxyl's H", "neighbours_(and_how_many_O_each_metal_has)": "nearest O at 0.981 and 2.02 Å; its O has Ga at 1.94 Å (3 O), Zn at 2.10 Å (4 O), Zn at 2.12 Å (4 O)", "C_Q_MHz": {"r²SCAN": 0.25, "LAK": 0.249, "HSE06": 0.251}, "η": {"r²SCAN": 0.02, "LAK": 0.02, "HSE06": 0.02}}, {"nucleus": "¹⁷O of atom 117", "is": "a hydroxyl's O", "neighbours_(and_how_many_O_each_metal_has)": "Ga at 1.94 Å (3 O), Zn at 2.10 Å (4 O), Zn at 2.12 Å (4 O); H at 0.981 Å", "from_the_defect_Å": 0.98, "in_the_perfect_film": "Ga at 1.79 Å (4 O), Zn at 1.93 Å (4 O), Zn at 1.97 Å (4 O)", "moved_from_there_Å": 0.18, "in_the_perfect_film_in_r²SCAN": {"C_Q_MHz": 3.32, "η": 0.57}, "C_Q_MHz": {"r²SCAN": -5.72, "LAK": -5.99, "HSE06": -5.78}, "η": {"r²SCAN": 0.51, "LAK": 0.47, "HSE06": 0.51}}, {"nucleus": "⁷¹Ga of atom 10", "is": "a metal with a share of the trapped electrons", "neighbours": "O at 1.86, 1.89 and 1.94 Å; nearest metal Ga at 2.47 Å", "from_the_defect_Å": 3.79, "in_the_perfect_film": "O at 1.83, 1.85, 1.86 and 1.87 Å; nearest metal Zn at 2.84 Å", "moved_from_there_Å": 0.46, "s_electrons_gained_in_r²SCAN": 0.09, "in_the_perfect_film_in_r²SCAN": {"C_Q_MHz": 9.6, "η": 0.99}, "C_Q_MHz": {"r²SCAN": -21.0, "LAK": -22.3, "HSE06": -21.8}, "η": {"r²SCAN": 0.24, "LAK": 0.23, "HSE06": 0.25}}, {"nucleus": "⁷¹Ga of atom 3", "is": "a metal with a share of the trapped electrons", "neighbours": "O at 1.84, 1.91 and 1.94 Å; nearest metal Ga at 2.47 Å", "from_the_defect_Å": 2.56, "in_the_perfect_film": "O at 1.79, 1.82, 1.83 and 1.88 Å; nearest metal Zn at 3.01 Å", "moved_from_there_Å": 0.49, "s_electrons_gained_in_r²SCAN": 0.07, "in_the_perfect_film_in_r²SCAN": {"C_Q_MHz": -14.3, "η": 0.96}, "C_Q_MHz": {"r²SCAN": -21.7, "LAK": -23.1, "HSE06": -22.7}, "η": {"r²SCAN": 0.87, "LAK": 0.84, "HSE06": 0.87}}], "other_atoms_within_4_Å": {"columns": "the atom (and its neighbours), its distance from the defect in Å, C_Q in MHz in the perfect film in r²SCAN, the same here in r²SCAN, LAK and HSE06, and η here in r²SCAN", "rows": ["O 148 (GaZn2) 2.02 4.39 -4.18 -4.02 -4.35 0.62", "Zn 67 (4 O) 2.40 13.3 22.9 23.4 23.5 0.36", "Zn 51 (4 O) 2.54 20.9 -33.9 -34.1 -35.7 0.42", "O 80 (GaZn2) 2.68 5.43 5.67 5.28 5.82 0.58", "Zn 47 (4 O) 2.72 -30.8 24.2 24.3 24.8 0.85", "O 87 (Zn3) 2.80 3.95 4.44 3.93 4.64 0.21", "O 143 (GaZn2) 3.09 3.28 3.32 3.00 3.51 0.45", "Ga 6 (4 O) 3.17 -8.0 9.2 9.3 9.6 0.60", "Zn 29 (5 O) 3.20 21.1 10.6 10.8 10.8 0.48", "O 128 (GaZn3) 3.32 -2.13 -2.78 -2.60 -2.92 0.48", "Zn 53 (4 O) 3.42 18.0 16.1 16.3 16.5 0.72", "O 127 (Zn4) 3.56 -1.30 -1.78 -1.83 -1.76 0.82", "Ga 5 (4 O) 3.62 -11.4 -5.9 -6.0 -6.3 0.64", "O 91 (GaZn3) 3.64 2.93 2.98 2.84 3.12 0.85", "O 130 (Ga3) 3.64 5.85 5.54 5.10 5.82 0.30", "O 104 (Ga2Zn2) 3.75 -3.00 -3.07 -2.92 -3.22 0.80", "O 106 (GaZn3) 3.84 -2.52 -2.28 -2.10 -2.45 0.58", "O 86 (GaZn3) 3.91 2.71 -1.89 -1.84 -1.98 0.85", "O 81 (GaZn3) 3.93 -2.66 -2.88 -2.77 -2.97 0.54", "Zn 33 (4 O) 3.97 20.1 17.2 17.5 17.7 0.55"]}, "run_times": ["r²SCAN ground state, with core levels and field gradients, in VASP, 2 runs (156 to 157 atoms): 338 to 485 s each on 16 vCPUs (AMD EPYC, Intel Xeon).", "LAK ground state, with core levels and field gradients, in VASP (157 atoms): 509 s on 16 vCPUs (Intel Xeon).", "HSE06 ground state, with core levels and field gradients, in VASP (157 atoms): 6,151 s on 16 vCPUs (AMD EPYC)."]}